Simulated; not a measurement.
{"material": "amorphous Zr₅₃Ba₄₇ oxynitride with 30% N", "nominal_atomic_percent": {"Ba": 20.17, "N": 17.13, "O": 39.96, "Zr": 22.74}, "how_its_cells_were_made": "The learned potential PET-MAD-S 1.6 cooled 6 melts of about 102 atoms (starting temperature 4100 to 4400 K) at 90 to 98 K/ps, with its pressure corrected to DFT's, to 45% of their starting temperature, and then to 300 K in a few ps. VASP, in r²SCAN+rVV10 without spin, then relaxed each glass's atoms and volume at 0 K. Springs kept the hot anions from pairing. So fast a quench leaves more disorder than a real glass has, and the composition may really crystallise or unmix.", "cells": 6, "density": {"method": "The volume that VASP's r²SCAN+rVV10 gave after the learned potential's quench.", "known_error": "It was 4% from the measured density (root mean square) in 45 oxide glasses and dense films.", "g_per_cm3": 5.34}, "thermal_conductivity": {"method": "Calculated by the harmonic theory of Allen and Feldman, in r²SCAN+rVV10 without spin, by our plane-wave PAW DFT code. That relaxed each cell's atoms again at its volume, to 0.003 eV/Å, and found its force constants by perturbation theory, at 500 eV and Γ. They were interpolated to 4×4×4 wavevectors, with the long-ranged forces of the Born charges. A mode's diffusivity sums its couplings to the others by the heat flux, and we gave that sum's delta function a Gaussian's standard deviation of 0.82 to 0.84 meV, which is four spacings of the lower half of the modes. The modes have Bose–Einstein statistics, and the structure is frozen at every temperature. Anharmonicity, the long free paths of sound waves, any electrons' heat and a film's interfaces are left out.", "known_error": "It usually reads low, and it failed its check on films. For about 55 bulk oxide glasses at room temperature, it gave a median 0.8 of the measured value, and 0.65 to 1.1 for eight in ten. About a quarter of those were measured as diffusivities, which we multiplied by our own heat capacities. For 19 oxide and nitride films the median was 0.8 too, but that range was 0.5 to 1.6, and it predicted the changes between one laboratory's films no better than assuming none. In–Zn and In–Ga–Zn oxides read 0.45 to 0.75, and no oxide of Hf or Zr could be checked. Other temperatures are nearly unchecked, and the cold values can be much lower still, as Si₃N₄'s was at 100 K.", "numerical_tests": "In tests on three to fourteen oxide cells each, other k-points, a higher cutoff or HSE06 moved the value at 300 K by under 2%. Twice the atoms moved Al₂O₃'s by 2%, and SiO₂'s by −1 ± 8%. VASP's force constants, with our own sum, agreed within 3% in two cells.", "cautions": ["Some of these results are doubtful; see the notes after them."], "at_300_k_w_per_m_k": 0.59, "its_standard_error_over_the_cells": 0.01, "by_cell_at_300_k_w_per_m_k": {"1": 0.577, "2": 0.61, "3": 0.583, "4": 0.553, "5": 0.642, "6": 0.575}, "thermal_diffusivity_at_300_k_mm2_per_s": 0.31, "by_temperature_w_per_m_k": {"100 K": 0.342, "150 K": 0.441, "200 K": 0.51, "250 K": 0.557, "300 K": 0.59, "400 K": 0.629, "500 K": 0.651, "600 K": 0.663}, "notes_on_the_results": {"cautions": ["In cell 6, some interpolated modes away from Γ are imaginary, and are left out."]}}, "minimum_thermal_conductivity": {"method": "Cahill and Pohl's formula, for comparison, with the speeds of sound from Voigt's averages of VASP's r²SCAN+rVV10 elastic constants. For those a learned potential proposed how the ions follow a strain.", "known_error": "For about 75 oxides and nitrides, the value at 300 K was a median 1.0 times the measured one, and 0.7 to 1.6 for eight in ten. Such cells' Young's moduli average about a fifth under the measured ones, so the speeds are probably a tenth low.", "longitudinal_and_transverse_speeds_km_per_s": [4.36, 2.22], "at_300_k_w_per_m_k": 0.67, "at_high_temperature_w_per_m_k": 0.72}, "thermodynamics": {"method": "Our harmonic sums over the same r²SCAN+rVV10 modes of our DFT code, at constant volume.", "known_error": "They weren't checked against measurements. They leave out anharmonicity, expansion, the glass transition and the configurational entropy.", "heat_capacity_j_per_g_k": {"100 K": 0.182, "150 K": 0.25, "200 K": 0.298, "250 K": 0.332, "300 K": 0.356, "400 K": 0.385, "500 K": 0.401, "600 K": 0.411}, "vibrational_entropy_at_300_k_j_per_k_and_mole_of_atoms": 25.4, "zero_point_energy_mev_per_atom": 55.3}, "vibrations": {"method": "Our sums over the same harmonic r²SCAN+rVV10 modes and Allen–Feldman diffusivities of our DFT code, with the cells pooled. A participation ratio is 1 where all atoms share a mode's energy equally.", "known_error": "They weren't checked against measurements. In four cells of various glasses, VASP's wavenumbers agreed within about 5 cm⁻¹ (root mean square). So small a cell describes the lowest band poorly, and overstates a localised mode's participation ratio.", "columns": ["per cent of the modes", "their mean diffusivity in mm²/s", "per cent of the conductivity at 300 K", "their mean participation ratio at Γ", "per cent of the infrared intensity at Γ, by the Born charges of every cell"], "by_wavenumber_per_cm": {"0 to 50": [4.3, 0.606, 10.2, 0.17, 0.3], "50 to 100": [13.5, 0.407, 21.4, 0.23, 1.3], "100 to 150": [11.9, 0.336, 15.3, 0.32, 3.5], "150 to 200": [10.1, 0.255, 9.6, 0.36, 4.1], "200 to 250": [8.8, 0.229, 7.2, 0.34, 5.2], "250 to 300": [8.9, 0.257, 7.8, 0.33, 9.6], "300 to 350": [7.2, 0.288, 6.7, 0.31, 11.4], "350 to 400": [6.2, 0.276, 5.2, 0.28, 11.4], "400 to 450": [5.5, 0.243, 3.8, 0.23, 10.1], "450 to 500": [5.6, 0.25, 3.6, 0.21, 13.0], "500 to 550": [5.4, 0.279, 3.6, 0.22, 12.6], "550 to 600": [3.7, 0.316, 2.6, 0.23, 8.6], "600 to 650": [2.6, 0.319, 1.6, 0.2, 3.3], "650 to 700": [2.4, 0.232, 1.0, 0.16, 2.0], "700 to 750": [2.3, 0.126, 0.5, 0.09, 1.8], "750 to 800": [1.3, 0.06, 0.1, 0.05, 1.0], "800 to 850": [0.5, 0.026, 0.0, 0.02, 0.6], "850 to 900": [0.1, 0.04, 0.0, 0.02, 0.1]}}, "dielectric_response": {"method": "Perturbation theory in r²SCAN+rVV10 by our DFT code, on a shifted 2×2×2 mesh, with the ions' part from the harmonic modes at Γ. One soft mode can dominate that part in a cell, so these are medians over every cell.", "known_error": "These weren't themselves checked against measurements. In 356 oxide cells both constants were a median 2% above those of a method in VASP, whose static constant erred by about 25% against measured oxides. That one was 1.6 to 1.8 times too high for five of nine films with much La or Zr, and only 0.4 to 0.6 of the four highest measured constants, those of Nb₂O₅, SrTa₂O₆, LaLuO₃ and a bismuth borate.", "electronic_dielectric_constant": 4.62, "static_dielectric_constant": 20.3, "mean_born_charges_e": {"Ba": 2.77, "N": -3.03, "O": -2.56, "Zr": 4.32}}, "run_times": ["r²SCAN+rVV10 relaxation, perturbation theory with a field and Allen–Feldman sums in our DFT code, 6 runs (98 to 105 atoms): 712 to 1,040 s each on 16 vCPUs (AMD EPYC)."]}